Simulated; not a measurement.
{"material": "amorphous Ta₅₉Lu₂₂Si₁₉ oxide", "nominal_atomic_percent": {"Lu": 6.91, "O": 68.6, "Si": 5.97, "Ta": 18.52}, "how_its_cells_were_made": "The learned potential PET-MAD-S 1.6 cooled 6 melts of about 102 atoms (starting temperature 4200 to 4500 K) at 91 to 99 K/ps, with its pressure corrected to DFT's, to 45% of their starting temperature, and then to 300 K in a few ps. VASP, in r²SCAN+rVV10 without spin, then relaxed each glass's atoms and volume at 0 K. Springs kept the hot anions from pairing. So fast a quench leaves more disorder than a real glass has, and the composition may really crystallise or unmix.", "cell": "Number 5 of 5. One cell's values scatter about the glass's.", "atoms_in_the_cell": {"Lu": 7, "O": 70, "Si": 6, "Ta": 19}, "structure": {"method": "A learned potential's quench, last relaxed in r²SCAN+rVV10 by our DFT code.", "cubic_cell_side_angstrom": 11.048, "positions_angstrom": {"Lu": [[1.31, 0.39, 3.87], [5.09, 2.25, 3.81], [2.88, 4.33, 9.13], [6.69, 7.31, 2.72], [3.17, 7.25, 3.66], [9.81, 0.11, 9.63], [5.06, 2.13, 10.87]], "O": [[10.49, 5.84, 3.33], [1.37, 8.21, 6.76], [4.13, 8.51, 7.31], [8.46, 3.58, 0.65], [4.66, 0.64, 5.35], [2.12, 10.77, 7.22], [8.34, 6.41, 6.3], [1.96, 4.49, 2.19], [2.89, 2.62, 7.56], [5.98, 6.88, 4.87], [3.79, 3.7, 4.86], [9.48, 2.09, 5.37], [6.34, 7.1, 10.69], [7.35, 5.36, 2.44], [7.97, 8.47, 4.19], [4.4, 5.83, 2.58], [0.38, 10.03, 5.08], [3.09, 6.48, 5.58], [6.93, 1.99, 4.84], [4.34, 2.82, 1.92], [2.22, 1.62, 5.38], [3.74, 9.77, 1.25], [4.2, 6.09, 8.5], [8.08, 11.01, 4.96], [6.06, 0.47, 0.41], [5.91, 4.31, 0.49], [5.05, 0.06, 7.83], [7.21, 9.71, 9.42], [0.26, 2.86, 0.89], [2.07, 9.33, 10.42], [6.78, 9.19, 1.37], [10.13, 0.39, 3.52], [8.8, 7.65, 9.35], [7.8, 1.24, 7.47], [3.7, 5.54, 10.9], [8.71, 7.39, 1.26], [9.66, 3.03, 3.0], [6.66, 7.6, 7.81], [0.02, 9.24, 8.89], [1.49, 7.33, 2.37], [5.35, 11.03, 2.87], [0.65, 4.34, 9.42], [4.95, 3.68, 9.19], [4.58, 9.32, 9.85], [10.43, 0.44, 7.52], [9.15, 5.09, 9.66], [0.11, 7.73, 0.03], [2.86, 9.97, 3.74], [1.77, 7.11, 9.02], [10.27, 8.71, 2.97], [9.59, 9.07, 6.28], [3.35, 0.61, 10.53], [6.94, 2.18, 9.72], [0.95, 3.78, 4.41], [10.39, 5.98, 7.64], [9.77, 2.33, 9.41], [8.39, 3.71, 7.44], [6.84, 5.15, 8.68], [0.11, 3.4, 7.05], [6.95, 2.76, 2.56], [0.59, 0.59, 10.43], [2.02, 1.02, 2.02], [1.87, 5.05, 7.23], [2.88, 3.11, 10.89], [9.21, 9.91, 0.15], [4.84, 8.46, 3.16], [7.9, 0.33, 2.37], [6.54, 9.68, 6.45], [5.55, 2.31, 6.94], [10.67, 5.26, 0.98]], "Si": [[0.36, 4.79, 7.89], [6.56, 10.79, 1.69], [7.21, 4.06, 1.58], [3.46, 10.03, 10.75], [4.15, 9.87, 2.8], [1.0, 8.27, 9.85]], "Ta": [[0.04, 4.23, 2.67], [8.52, 6.2, 8.23], [9.55, 9.74, 4.38], [2.22, 3.54, 5.73], [10.77, 7.19, 1.84], [0.28, 9.68, 6.98], [10.01, 3.81, 10.66], [9.62, 2.22, 7.17], [8.5, 1.64, 3.64], [3.49, 0.9, 6.92], [8.06, 8.53, 10.96], [1.7, 1.64, 0.36], [5.75, 9.28, 8.36], [2.92, 7.16, 7.31], [3.66, 4.54, 1.51], [6.56, 0.58, 6.18], [7.16, 7.78, 5.84], [6.67, 3.12, 8.23], [5.45, 5.68, 9.96]]}}, "density": {"method": "The volume that VASP's r²SCAN+rVV10 gave after the learned potential's quench.", "known_error": "It was 4% from the measured density (root mean square) in 45 oxide glasses and dense films.", "g_per_cm3": 7.33}, "thermal_conductivity": {"method": "Calculated by the harmonic theory of Allen and Feldman, in r²SCAN+rVV10 without spin, by our plane-wave PAW DFT code. That relaxed the cell's atoms again at its volume, to 0.003 eV/Å, and found its force constants by perturbation theory, at 500 eV and Γ. They were interpolated to 4×4×4 wavevectors, with the long-ranged forces of the Born charges. A mode's diffusivity sums its couplings to the others by the heat flux, and we gave that sum's delta function a Gaussian's standard deviation of 1.1 meV, which is four spacings of the lower half of the modes. The modes have Bose–Einstein statistics, and the structure is frozen at every temperature. Anharmonicity, the long free paths of sound waves, any electrons' heat and a film's interfaces are left out.", "known_error": "It usually reads low, and it failed its check on films. For about 55 bulk oxide glasses at room temperature, it gave a median 0.8 of the measured value, and 0.65 to 1.1 for eight in ten. About a quarter of those were measured as diffusivities, which we multiplied by our own heat capacities. For 19 oxide and nitride films the median was 0.8 too, but that range was 0.5 to 1.6, and it predicted the changes between one laboratory's films no better than assuming none. In–Zn and In–Ga–Zn oxides read 0.45 to 0.75, and no oxide of Hf or Zr could be checked. Other temperatures are nearly unchecked, and the cold values can be much lower still, as Si₃N₄'s was at 100 K.", "cautions": ["Some of these results are doubtful; see the notes after them."], "at_300_k_w_per_m_k": 0.672, "along_x_y_and_z_at_300_k_w_per_m_k": [0.732, 0.618, 0.665], "by_temperature_w_per_m_k": {"100 K": 0.344, "150 K": 0.465, "200 K": 0.554, "250 K": 0.621, "300 K": 0.672, "400 K": 0.738, "500 K": 0.778, "600 K": 0.803}, "notes_on_the_results": {"cautions": ["In this cell, some interpolated modes away from Γ are imaginary, and are left out."]}}, "dielectric_response": {"method": "Perturbation theory in r²SCAN+rVV10 by our DFT code, on a shifted 2×2×2 mesh, with the ions' part from the harmonic modes at Γ. One soft mode can dominate that part in a cell.", "known_error": "These weren't themselves checked against measurements. In 356 oxide cells both constants were a median 2% above those of a method in VASP, whose static constant erred by about 25% against measured oxides. That one was 1.6 to 1.8 times too high for five of nine films with much La or Zr, and only 0.4 to 0.6 of the four highest measured constants, those of Nb₂O₅, SrTa₂O₆, LaLuO₃ and a bismuth borate.", "electronic_dielectric_constant": 3.94, "static_dielectric_constant": 17.1, "mean_born_charges_e": {"Lu": 3.89, "O": -2.31, "Si": 3.74, "Ta": 5.89}}, "notes_on_the_results": {"remarks": ["One melt gave no relaxation. The relaxation stalled."]}, "run_times": ["r²SCAN+rVV10 relaxation, perturbation theory with a field and Allen–Feldman sums in our DFT code (102 atoms): 649 s on 16 vCPUs (AMD EPYC)."]}